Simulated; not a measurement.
{"formula": "YCo2Sn2", "space_group": "P2_1/m", "property": "Mössbauer parameters", "of": {"nucleus": "119Sn"}, "method": {"name": "r²SCAN", "program": "dft", "known_error": "In our tests its isomer shifts missed 27 measured ones by 0.12 mm/s on average, and its splittings were typically a quarter off, and too large for tin(II)."}, "notes": ["The parameters are for atoms at rest. Velocities are for the γ ray of 23.87 keV. The splitting has the sign of eQVzz, for the excited level's tabulated quadrupole moment Q of −132 mb (Stone, IAEA, INDC(NDS)-0833, 2021). A site's number counts its element's sites in the structure's order.", "The hyperfine field rests on the calculated magnetic order, leaves out its orbital and dipolar parts, and isn't given as a value. At Sb in Pd₂MnSb it was 15% too large (Phys. Rev. C 13, OSTI 7362589).", "The isomer shift is against CaSnO₃ or SnO₂, from the density at the nucleus by a straight line that is fitted to the measured shifts of 27 sites. How well it ranks similar crystals hasn't been tested.", "Spin–orbit coupling is left out, which can move the gradients at and beside Sn. In our tests it moved some heavy elements' by next to nothing, and Bi's in Bi₂Se₃ by over half.", "The gradients are those of the magnetic state, whose order, uneven filling of the orbitals or slight distortion can give a site a gradient or an asymmetry that the structure's symmetry forbids.", "The remaining notes are on the crystal's structure and ground state.", "r²SCAN puts the magnetic metals Cr, Fe and Co too low in energy beside many of their compounds, so one that has been made can seem unstable, most of all where that element is among its competing phases.", "r²SCAN can give a metal moments that are too large, or that the real one lacks, and can choose the wrong order."], "values": {"sites": {"Sn1": {"isomer_shift_mm_per_s": 1.61, "quadrupole_splitting_mm_per_s": 0.34, "Vzz_1e21_V_per_m2": -3.92, "asymmetry": 0.56, "Vzz_axis": "at 31° to its shortest bond (to Co)", "contact_hyperfine_field_T": null}, "Sn2": {"isomer_shift_mm_per_s": 1.69, "quadrupole_splitting_mm_per_s": 0.66, "Vzz_1e21_V_per_m2": -7.91, "asymmetry": 0.22, "Vzz_axis": "at 62° to its shortest bond (to Co)", "contact_hyperfine_field_T": null}}, "mean_isomer_shift_mm_per_s": 1.65}, "structure": {"cell": {"a": 4.4, "b": 4.391, "c": 10.025, "beta": 92.55}, "sites": [["Y", "2e", 0.2424, 0.25, 0.2649], ["Co", "2e", 0.2279, 0.25, 0.8732], ["Co", "2e", 0.7269, 0.25, 0.4999], ["Sn", "2e", 0.2441, 0.25, 0.6285], ["Sn", "2e", 0.744, 0.25, 0.0001]], "relaxed_in": "r²SCAN", "starting_structure": "a guess, made by putting other elements into a known structure and scaling its cell"}, "ground_state": {"method": "r²SCAN", "program": "dft", "energy_above_hull_meV_per_atom": 179, "magnetic_order": "antiferromagnetic"}, "notes_on_the_results": {"notes": ["At Sn1 the calculation gives a contact hyperfine field of size 2.6 T.", "At Sn2 the calculation gives a contact hyperfine field of size 8.0 T.", "By Löwdin's projections, Sn1's valence shell holds 1.39 s and 3.26 p electrons, of which the p orbital along the axis of Vzz holds 1.09 electrons, and the two across it 1.09 each on average; Sn2's valence shell holds 1.38 s and 2.94 p electrons, of which the p orbital along the axis of Vzz holds 1.11 electrons, and the two across it 0.92 each on average. These counts move charge from anions to cations, so they compare only between sites with like neighbours, and to about 0.03 electron. In our tests an imbalance of under 0.2 electron followed the gradient poorly. In a few test crystals an s electron was worth about +3.6 mm/s of shift, and a p electron −0.4.", "The remaining notes are on the crystal's structure and ground state.", "The crystal's relaxation began in space group P4/nmm with 10 atoms in the primitive cell, and didn't keep that symmetry."]}, "run_times": {"this_property": ["r²SCAN single point with electric field gradients, 2 runs (20 atoms, spin-polarised): 1.7 min (240 k-points) and 2.2 min (480 k-points) on 16 vCPUs (AMD EPYC).", "r²SCAN single point (20 atoms, 256 k-points, spin-polarised): 2.4 min on 16 vCPUs (AMD EPYC).", "Together these used 1.7 vCPU-hours."]}}